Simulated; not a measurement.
{"fragment": "CH2CNC", "formula": "C3H2N", "face": "Ru(0001)", "about": "Part of a network of reactions for the thermal atomic layer deposition of Ru on itself. The slab was cut from the crystal at rev-vdW-DF2's lattice (a = 2.711, c = 4.276 Å), and is 6.4 Å thick, with its lowest 50% of atoms held. In rev-vdW-DF2's tests of this slab with Cl, CO and an adatom, a finer k-mesh than the energies' moved an energy of adsorption by up to 0.01 eV (0.5%), a wider cell (where the site was the same) by 0.01 eV (0.6%), and more held layers by 0.07 eV (3.3%), where the percentages are of those energies' mean size.", "method": "Plane-wave PAW DFT. rev-vdW-DF2 made the structures and vibrations, from starts that learned potentials proposed, and r²SCAN+rVV10, optB88-vdW and RPBE are single points on those structures. optB88-vdW is close kin to rev-vdW-DF2, so their agreement shows little, and RPBE has no dispersion, so it binds large fragments too weakly. A star marks what is adsorbed. Each fragment is alone in its cell on a clean face, where a film that grows is crowded and rough. Energies are electronic, with no zero-point energy unless they say so. The slab is Ru64, with its lowest 32 atoms held, in a cell of 1.02 nm² by 22.5 Å, with a dipole correction. Its k-mesh is 2×2 shifted for structures and 3×3 shifted for energies, which are extrapolated from a Gaussian smearing of 0.2 eV. Each energy had a search for lower electronic states. rev-vdW-DF2's also tested for a magnet, and the other methods have spin only where it found one. Free molecules and solids were relaxed in rev-vdW-DF2 too, in cells and meshes of their own, and each method has one cutoff for them and the slab. Atoms count as bonded within 1.22 times the sum of their covalent radii plus 0.1 Å, and hollows of different stacking aren't told apart. Wavenumbers are with the slab held still, so by the reduced mass the stretch of a bond to one of its atoms is too low, by up to about half where that atom is much the lighter.", "search": "The learned potential PET-MAD relaxed 112 starts, which were made by docking it at random sites. It then tried 64 changes to the lowest. Another learned potential relaxed 144 more starts. DFT relaxed 2 of the proposed structures.", "known_errors": ["Against 9 binding energies of H, O and small molecules on Ru, Rh and Ir, derived from measurements, the mean absolute error was 0.33 eV (29% of the mean size) in rev-vdW-DF2, 0.49 (43%) in r²SCAN+rVV10, 0.33 (29%) in optB88-vdW and 0.29 (25%) in RPBE. In rev-vdW-DF2, all of them were too strong. RPBE's error is mostly that of NH₃ and two alkanes, which it binds too weakly or not at all. In rev-vdW-DF2, 7 differences between them of over 0.2 eV (0.61 on average) were 25% off, and 100% had the right sign. So rev-vdW-DF2 missed our pass mark (0.2 eV and 25%, with differences under 50% off and 85% right in sign). Trends between faces are barely tested. No measured case had a halogen, a precursor or a large ligand, or was on Mo or a compound.", "A random 75 early fragments were searched again, about three times as hard and from another seed. In rev-vdW-DF2 that found a state over 0.1 eV lower (3% of a mean formation energy) in 6 of them, by at most 0.8 eV. The larger ones among them had had about 50 to 65 starts on PET-MAD, where later ones have 112."], "formation_energy_eV": {"reaction": "3 CH4(g) + NH3(g) → CH2CNC* + 6.5 H2(g)", "rev-vdW-DF2": 3.73, "r²SCAN+rVV10": 4.14, "optB88-vdW": 3.83, "RPBE": 5.18, "range": "1.45 eV, 34% of their mean size (0.41 eV without RPBE)", "signs": "agree"}, "in_rev-vdW-DF2": {"bonded": "C to 3 Ru; N to 1 Ru; C to 2 Ru; C to 1 Ru", "bonds_to_the_slab_Å": {"C1–Ru(s)": [2.0, 2.05, 2.08], "N2–Ru(s)": [2.17], "C3–Ru(s)": [2.08, 2.27], "C4–Ru(s)": [2.2]}, "own_bonds_Å": {"C1–N2": 1.36, "N2–C3": 1.41, "C3–C4": 1.45, "C4–H5": 1.09, "C4–H6": 1.1}, "bader_charge_e": -0.94, "bader_charges_e": {"C1": -0.01, "N2": -0.98, "C3": 0.1, "C4": -0.15, "H5": 0.04, "H6": 0.04}, "work_function_eV": {"clean": 5.3, "with_it": 5.28}, "d_band_centre_of_the_bonded_atoms_when_clean_eV": -1.46, "largest_move_of_a_slab_atom_Å": 0.12, "wavenumbers_cm-1": "183 222 289 360 412 445 475 510 572 627 855 897 1033 1096 1169 1387 2963 3045", "poses_and_their_eV_above_it_on_the_structures_mesh": [["C to 3 Ru; N to 1 Ru; C to 2 Ru; C to 1 Ru", 0.0], ["C to 3 Ru (×2); N to 1 Ru; C to 1 Ru", 0.29]], "structure_Å": "C1 0.00 0.00 1.27; N2 0.24 1.10 2.04; C3 1.33 1.92 1.67; C4 1.40 3.28 2.17; H5 2.37 3.62 2.53; H6 0.56 3.61 2.80; Ru(s) 1.33 -0.85 0.05; Ru(s) -0.15 1.62 -0.03; Ru(s) -1.49 -0.80 0.12; Ru(s) 2.61 1.52 0.08; Ru(s) 1.25 3.91 0.07"}, "run_times": ["a search for a fragment's poses with the learned potential PET-MAD (70 atoms): 376 s on 16 vCPUs (AMD EPYC).", "relaxations with a learned potential, and not DFT (70 atoms): 17 s on one shared H100.", "rev-vdW-DF2 relaxation of a slab, 3 runs (64 to 70 atoms): 29 to 104 s each on 16 vCPUs (AMD EPYC).", "rev-vdW-DF2 single point on a slab, with a search for lower electronic states, 3 runs (64 to 70 atoms): 16 to 310 s each on 16 vCPUs (AMD EPYC).", "r²SCAN+rVV10 single point on a slab, with a search for lower electronic states, 2 runs (64 to 70 atoms): 130 to 151 s each on 16 vCPUs (AMD EPYC).", "optB88-vdW single point on a slab, with a search for lower electronic states, 2 runs (64 to 70 atoms): 32 to 60 s each on 16 vCPUs (AMD EPYC).", "RPBE single point on a slab, with a search for lower electronic states, 2 runs (64 to 70 atoms): 24 to 67 s each on 16 vCPUs (AMD EPYC).", "rev-vdW-DF2 force constants of an adsorbate by finite differences in the DFT code (70 atoms): 595 s on 16 vCPUs (AMD EPYC)."]}